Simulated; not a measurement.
{"material": "amorphous Zr₇₀Si₃₀ oxide", "nominal_atomic_percent": {"O": 66.67, "Si": 10.0, "Zr": 23.33}, "how_its_cells_were_made": "The learned potential PET-MAD-S 1.6 cooled 6 melts of about 100 atoms (starting temperature 3900 to 4300 K) at 85 to 94 K/ps, with its pressure corrected to DFT's, to 45% of their starting temperature, and then to 300 K in a few ps. VASP, in r²SCAN+rVV10 without spin, then relaxed each glass's atoms and volume at 0 K. Springs kept the hot anions from pairing. So fast a quench leaves more disorder than a real glass has, and the composition may really crystallise or unmix.", "cell": "Number 4 of 6. One cell's values scatter about the glass's.", "atoms_in_the_cell": {"O": 66, "Si": 10, "Zr": 23}, "structure": {"method": "A learned potential's quench, last relaxed in r²SCAN+rVV10 by our DFT code.", "cubic_cell_side_angstrom": 10.923, "positions_angstrom": {"O": [[2.0, 8.97, 2.71], [3.41, 4.15, 8.98], [7.98, 2.31, 9.28], [9.47, 9.89, 7.54], [1.85, 0.68, 2.44], [1.88, 5.16, 4.75], [0.67, 8.85, 6.77], [5.56, 6.29, 9.57], [10.44, 7.78, 9.32], [6.72, 0.13, 8.56], [0.58, 1.51, 4.91], [1.49, 5.1, 1.78], [0.76, 7.71, 0.49], [7.96, 4.73, 10.58], [10.53, 3.65, 1.26], [7.44, 1.86, 1.34], [3.3, 2.68, 4.45], [2.37, 2.58, 10.79], [5.34, 8.88, 2.05], [4.61, 4.97, 6.01], [8.63, 3.68, 6.66], [7.85, 7.13, 10.72], [1.22, 5.74, 9.79], [5.46, 9.11, 10.07], [4.73, 9.58, 6.3], [2.7, 8.31, 5.14], [8.48, 10.13, 1.72], [6.86, 9.75, 4.0], [5.11, 0.55, 1.03], [6.26, 1.31, 3.63], [9.33, 5.72, 8.07], [3.57, 10.36, 8.42], [6.2, 4.27, 8.13], [10.01, 1.32, 2.6], [4.62, 1.8, 9.57], [9.65, 1.01, 0.01], [2.19, 0.07, 6.33], [0.02, 10.05, 1.29], [4.85, 4.02, 2.67], [8.72, 9.62, 10.1], [3.5, 7.01, 0.48], [8.94, 1.61, 4.95], [10.27, 3.63, 4.0], [10.21, 1.43, 7.71], [6.44, 6.12, 1.59], [7.16, 9.78, 6.34], [6.16, 7.59, 4.96], [0.88, 4.19, 7.0], [4.55, 1.34, 6.81], [0.08, 6.57, 5.99], [6.9, 1.81, 6.36], [10.45, 3.46, 9.78], [7.21, 3.71, 4.5], [10.78, 10.0, 4.56], [3.77, 6.71, 3.32], [0.37, 6.91, 3.21], [2.12, 8.21, 9.06], [8.85, 8.02, 5.35], [8.23, 4.35, 1.99], [2.38, 1.81, 8.28], [4.21, 10.64, 4.09], [2.54, 10.12, 0.36], [4.57, 7.61, 7.71], [9.31, 6.5, 1.57], [2.46, 6.33, 7.12], [7.56, 7.66, 7.92]], "Si": [[3.21, 2.64, 9.42], [1.64, 10.2, 1.69], [7.94, 2.77, 5.56], [7.39, 8.65, 5.13], [1.34, 5.53, 6.22], [3.21, 0.7, 7.45], [7.91, 5.78, 1.0], [9.72, 0.22, 1.45], [10.25, 2.02, 4.04], [1.05, 7.34, 9.83]], "Zr": [[4.58, 8.48, 4.03], [4.35, 5.57, 7.89], [6.57, 3.19, 2.72], [9.67, 7.65, 7.3], [8.84, 2.95, 0.3], [4.24, 10.66, 10.46], [6.53, 10.8, 2.19], [2.56, 0.97, 4.26], [3.8, 4.67, 4.27], [2.85, 8.58, 7.19], [10.47, 5.1, 2.7], [2.23, 6.99, 1.96], [8.78, 0.29, 8.96], [7.45, 5.8, 8.9], [6.04, 9.04, 7.97], [5.8, 0.24, 5.41], [6.23, 2.24, 8.28], [10.19, 3.53, 7.83], [5.41, 7.4, 0.42], [0.71, 8.24, 4.66], [9.56, 8.28, 0.27], [1.11, 4.11, 10.91], [10.88, 10.82, 6.38]]}}, "density": {"method": "The volume that VASP's r²SCAN+rVV10 gave after the learned potential's quench.", "known_error": "It was 4% from the measured density (root mean square) in 45 oxide glasses and dense films.", "g_per_cm3": 4.38}, "thermal_conductivity": {"method": "Calculated by the harmonic theory of Allen and Feldman, in r²SCAN+rVV10 without spin, by our plane-wave PAW DFT code. That relaxed the cell's atoms again at its volume, to 0.003 eV/Å, and found its force constants by perturbation theory, at 500 eV and Γ. They were interpolated to 4×4×4 wavevectors, with the long-ranged forces of the Born charges. A mode's diffusivity sums its couplings to the others by the heat flux, and we gave that sum's delta function a Gaussian's standard deviation of 1.2 meV, which is four spacings of the lower half of the modes. The modes have Bose–Einstein statistics, and the structure is frozen at every temperature. Anharmonicity, the long free paths of sound waves, any electrons' heat and a film's interfaces are left out.", "known_error": "It usually reads low, and it failed its check on films. For about 55 bulk oxide glasses at room temperature, it gave a median 0.8 of the measured value, and 0.65 to 1.1 for eight in ten. About a quarter of those were measured as diffusivities, which we multiplied by our own heat capacities. For 19 oxide and nitride films the median was 0.8 too, but that range was 0.5 to 1.6, and it predicted the changes between one laboratory's films no better than assuming none. In–Zn and In–Ga–Zn oxides read 0.45 to 0.75, and no oxide of Hf or Zr could be checked. Other temperatures are nearly unchecked, and the cold values can be much lower still, as Si₃N₄'s was at 100 K.", "at_300_k_w_per_m_k": 0.859, "along_x_y_and_z_at_300_k_w_per_m_k": [0.857, 0.881, 0.838], "by_temperature_w_per_m_k": {"100 K": 0.434, "150 K": 0.6, "200 K": 0.716, "250 K": 0.799, "300 K": 0.859, "400 K": 0.935, "500 K": 0.979, "600 K": 1.01}}, "dielectric_response": {"method": "Perturbation theory in r²SCAN+rVV10 by our DFT code, on a shifted 2×2×2 mesh, with the ions' part from the harmonic modes at Γ. One soft mode can dominate that part in a cell.", "known_error": "These weren't themselves checked against measurements. In 356 oxide cells both constants were a median 2% above those of a method in VASP, whose static constant erred by about 25% against measured oxides. That one was 1.6 to 1.8 times too high for five of nine films with much La or Zr, and only 0.4 to 0.6 of the four highest measured constants, those of Nb₂O₅, SrTa₂O₆, LaLuO₃ and a bismuth borate.", "electronic_dielectric_constant": 3.78, "static_dielectric_constant": 15.3, "mean_born_charges_e": {"O": -2.26, "Si": 3.52, "Zr": 4.94}}, "run_times": ["r²SCAN+rVV10 relaxation, perturbation theory with a field and Allen–Feldman sums in our DFT code (99 atoms): 473 s on 16 vCPUs (AMD EPYC)."]}